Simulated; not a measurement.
{"formula": "PbCu2O2", "space_group": "C2/c", "property": "large polarons", "method": {"name": "r²SCAN, by Fröhlich's model and Feynman's solution of it, from the band masses, the Born charges and the vibrations at Γ", "program": "dft", "known_error": "In our tests on six simple semiconductors and halides, the electrons' coupling lay within 20% of the value that follows from measurements in five (listed by Devreese, arXiv:cond-mat/0004497) and was half of it in CuCl (whose measured phonon we took from memory), and holes, edges of d or f bands and compounds of Pb, Bi or Po weren't tested."}, "notes": ["Spin–orbit coupling is left out. Where an edge is made of the levels of Pb, other than s levels, it can change that carrier's mass severalfold, and the other values change with the mass.", "Masses are in electron masses, at the polar phonons' energy from each band edge, and α is the Fröhlich coupling. The model leaves out short-range forces, which can trap a carrier whatever its α.", "Here k is in the reciprocal vectors of the cell that is given.", "The remaining notes are on the crystal's structure and ground state.", "r²SCAN binds monovalent Cu in oxides too weakly against divalent Cu and the metal, by about 0.1 eV for each Cu atom in our test against measurement. So it makes Cu₂O unstable against CuO and Cu, though the real one is stable.", "r²SCAN puts Cu's and Ag's filled d levels too high, so such a compound's gap is typically 0.8 to 1.5 eV too narrow, and can close.", "With spin–orbit coupling a gap in r²SCAN is usually too narrow, so it needn't be nearer the real one than the gap without."], "caution": "Some of these results are doubtful; see the notes after them.", "structure": {"cell": {"a": 8.125, "b": 8.349, "c": 6.013, "beta": 132.51}, "sites": [["Pb", "4e", 0, 0.3769, 0.25], ["Cu", "4a", 0, 0, 0], ["Cu", "4c", 0.25, 0.25, 0], ["O", "8f", 0.1709, 0.1803, 0.2074]], "relaxed_in": "r²SCAN", "starting_structure": "a measured one from the Crystallography Open Database"}, "values": {"electron_frohlich_coupling": null, "electron_polaron_binding_meV": null, "electron_polaron_mass_m_e": null, "hole_frohlich_coupling": null, "hole_polaron_binding_meV": null, "hole_polaron_mass_m_e": null, "mean_longitudinal_polar_phonon_meV": null}, "ground_state": {"method": "r²SCAN", "program": "dft", "energy_above_hull_meV_per_atom": 15, "magnetic_order": "none"}, "notes_on_the_results": {"notes": ["A polar vibration is so soft that the coupling depends on small errors in the forces. The lowest polar one lies at 31 cm⁻¹, and its kinetic energy is 73% Cu, 17% Pb and 10% O. Adding (2.5 meV)² to the square of each vibration's energy changes the coupling by more than our limit of 8%.", "ε∞ is 7.98 and ε₀ is 16.6, and 1/ε∞ − 1/ε₀, as a mean over directions, is 0.0616. The longitudinal polar modes that screen most lie between 10 and 74 meV. One mean stands for them only roughly. Of all this, only ε∞ counts as a value.", "Electrons, at the zone-boundary point k = (0, 1, 0): the conductivity mass is 0.42, and α uses ⟨√m⟩² = 0.43. Summed over the polar modes, α is 1.03, and with a mean phonon of 26 meV the length √(ħ/2mω) is 18.5 Å. The polaron is bound by 27.1 meV, and its mass is 0.50. None of these numbers for the electrons counts as a value, since they rest on that soft vibration.", "Holes, at the zone-boundary point k = (0.5, 0.5, −0.5): the conductivity mass is 1.9, and α uses ⟨√m⟩² = 2.7. Summed over the polar modes, α is 2.60, and with a mean phonon of 25 meV the length √(ħ/2mω) is 7.4 Å. The polaron is bound by 68.6 meV, and its mass is 4.1. With the band's anisotropy, the coupling is taken to add to the polaron's mass as α = 3.56 would in a round band. By direction and band, the masses run from about 0.88 to 17 or more, so one mass stands for them only roughly. None of these numbers for the holes counts as a value, since they rest on that soft vibration, and since in r²SCAN another valley at the zone-boundary point k = (0.5, 0.5, 0), or a flat stretch of the band, lies within 0.05 eV of their edge, and the model leaves that out.", "With so narrow a calculated gap, ε∞ and a light band's mass can be far off, and the polarons' values with them."]}, "run_times": {"this_property": ["r²SCAN DFPT Γ-point phonons, permittivity and Born charges with their ground state (10 atoms, 144 k-points, further k-points of its own for the field's response): 67 s on 16 vCPUs (AMD EPYC).", "r²SCAN DFPT Γ-point phonons with their ground state (10 atoms, 576 k-points): 88 s on 16 vCPUs (AMD EPYC).", "r²SCAN single point with band energies, 2 runs (10 atoms, 144 k-points): 7 s (bands at 105 k-points) and 8 s (bands at 189 k-points) on 16 vCPUs (AMD EPYC).", "r²SCAN single point with band energies, 3 runs (10 atoms, 144 k-points): from 12 s (bands at 32 k-points) to 14 s (bands at 6 k-points) on 4 vCPUs (Intel Xeon), summing to 38 s.", "Together these used 48 vCPU-minutes."]}}